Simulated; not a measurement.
{"formula": "Ba8PtAu4", "space_group": "R-3m", "property": "orbital make-up of the electronic states", "method": {"name": "r²SCAN, with Löwdin's projections of the states", "program": "our DFT code", "known_error": "In our tests on 61 crystals, our DFT code and VASP agreed within 0.05 eV on a centre and 1 point on a share nine times in ten, but another choice of orbitals often changes a share by 10 to 60% of itself, and typically moves a centre by 0.1 eV, or by 0.3 for an early metal's d and 0.7 for a metal's p."}, "notes": ["Our DFT code projects the states on free atoms' orbitals, made orthogonal by Löwdin's method, and our own script averages over energy, so counts and shares are approximate.", "A shell's centre is the mean energy of the middle 80% of its filled states, over all its element's atoms, and its marks are the means around their 10% and 90% points. Its count includes its share of the bonds, so a formally empty shell has one too.", "Energies are from the Fermi level, and states are counted down to −12 eV, or −17 for Ba 5p. A shell may have gaps between its marks, so its centre is a mean and needn't be a level. Weight in a distant band can pull a mark far out, and the centre too.", "Densities of states are of both spins, and are converged to about 5%, except beside narrow peaks and in dips. Those at the Fermi level are averaged over about 0.1 eV, so beside a steep edge they take in its tail.", "The rest of the states lies in shells that aren't named, such as most elements' outer s, or in no orbital, as between the atoms. Most metals' empty p shells aren't projected on, so their neighbours' counts and shares take in part of that weight.", "The empty d shell of Ba is projected on for the shares, and not for the counts.", "The d shell of Ba is wide enough to take in part of the neighbours' states, so its weight at the Fermi level can be too high.", "These states are calculated without spin–orbit coupling, which would split Au 5d, Ba 5p and Pt 5d."], "values": {"filled_shells": {"Ba 5p": {"electrons_per_atom": 6.0, "centre_eV": -14.44, "lower_mark_eV": -14.7, "upper_mark_eV": -14.3}, "Pt 5d": {"electrons_per_atom": 9.6, "centre_eV": -2.84, "lower_mark_eV": -2.9, "upper_mark_eV": -2.7}, "Au 5d": {"electrons_per_atom": 9.8, "centre_eV": -4.86, "lower_mark_eV": -5.0, "upper_mark_eV": -4.5}}, "states_at_the_fermi_level_per_eV_per_atom": 0.58, "mean_states_per_eV_per_atom_in_ranges_from_the_fermi_level": {"−1.5 to 0 eV": 0.51, "−0.3 to 0 eV": 0.65, "0 to 0.3 eV": 0.75, "0 to 1.5 eV": 1.35}, "shares_at_the_fermi_level_percent": {"Ba 5d": 63, "Au 5d": 1, "Pt 5d": 1, "the rest": 36}, "states_at_the_fermi_level_per_eV_per_atom_of_its_element": {"Ba 5d": 0.59, "Pt 5d": 0.043, "Au 5d": 0.016}}, "structure": {"cell": {"a": 9.374, "c": 22.762}, "sites": [["Ba", "6c", 0, 0, 0.2438], ["Ba", "18h", 0.1589, 0.8411, 0.0828], ["Pt", "3a", 0, 0, 0], ["Au", "3b", 0, 0, 0.5], ["Au", "9d", 0.5, 0, 0.5]], "relaxed_in": "r²SCAN", "starting_structure": "a calculated one from the Alexandria database"}, "ground_state": {"method": "r²SCAN", "program": "our DFT code", "energy_above_hull_meV_per_atom": 22, "magnetic_order": "none"}, "notes_on_the_results": {"notes": ["Within 1.5 eV of the Fermi level the density of states, per eV and atom and averaged over about 0.1 eV, is highest (1.85) at +1.10 eV. Within 1.5 eV of the Fermi level it is lowest (0.089) at the lower end of that range."]}, "run_times": {"this_property": ["Our DFT code, r²SCAN single point with density of states, 2 runs (13 atoms, 5×5×5 k-mesh, 9×9×9 k-mesh for the density of states): 44 to 48 s each on 16 vCPUs (AMD EPYC).", "Of these, the runs added for the analysis of the shells (methods run: r²SCAN) used 13 vCPU-minutes.", "Of these, the runs added for the analysis of the Fermi level (methods run: r²SCAN) used 12 vCPU-minutes.", "A calculation may also rest on runs that weren't added for it."]}}